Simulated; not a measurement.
{"formula": "Co2MoGa", "space_group": "P4/mmm", "property": "plasma frequency and Fermi velocity", "method": {"name": "r²SCAN", "program": "The DFT code and BoltzTraP2 26.3.1", "known_error": "In our tests on 28 metals, its plasma frequencies missed the measured ones by 13% in the median and were mostly too high, most of all in the magnets Fe and FeSn, at 1.7 and 2.6 times the measured."}, "notes": ["BoltzTraP2 interpolated the bands from 210 irreducible k-points. The sums over the Fermi surface are at 300 K, without spin–orbit coupling. The plasma frequency is Drude's, unscreened. All electrons are taken to have one mean free path λ, which isn't calculated. Correlations that make electrons heavier are left out.", "These are the figures of the magnetic order that is given, and can change much with that order.", "The remaining notes are on the crystal's structure and ground state.", "r²SCAN puts the magnetic metals Cr, Fe and Co too low in energy beside many of their compounds, so one that has been made can seem unstable, most of all where that element is among its competing phases.", "r²SCAN can give a metal moments that are too large, or that the real one lacks, and can choose the wrong order."], "structure": {"cell": {"a": 2.758, "c": 6.582}, "sites": [["Co", "2g", 0, 0, 0.2641], ["Mo", "1c", 0.5, 0.5, 0], ["Ga", "1d", 0.5, 0.5, 0.5]], "relaxed_in": "r²SCAN", "starting_structure": "a calculated one from the Alexandria database"}, "values": {"plasma_frequency_eV": 4.61, "rms_fermi_velocity_1e5_m_per_s": 5.63, "resistivity_times_mean_free_path_1e-16_ohm_m2": 13.9, "lowest_plasma_frequency_eV": 3.95, "highest_plasma_frequency_eV": 4.91, "resistivity_times_mean_free_path_along_best_axis_1e-16_ohm_m2": 12.5, "resistivity_times_mean_free_path_along_worst_axis_1e-16_ohm_m2": 17.8}, "ground_state": {"method": "r²SCAN", "program": "dft", "energy_above_hull_meV_per_atom": 65, "magnetic_order": "antiferromagnetic"}, "notes_on_the_results": {"notes": ["The plasma frequency is 4.91 eV in the ab plane and 3.95 along c, with a root mean square of 4.61. On their own k-mesh, these sums have 0.32 states per eV and atom at the Fermi level.", "The resistivity times λ is 12.5 × 10⁻¹⁶ Ω m² in the ab plane and 17.8 along c, with a harmonic mean of 13.9."]}, "run_times": {"this_property": ["r²SCAN single point with band energies, 3 runs (8 atoms, 2,352 k-points, spin-polarised): from 17 s (bands at 210 k-points) to 34 s (bands at 320 k-points) on 16 vCPUs (AMD EPYC), summing to 71 s.", "BoltzTraP2, band interpolation and Boltzmann transport, 2 runs (8 atoms, 16 bands): 15 s (87 irreducible k-points) and 18 s (210 irreducible k-points) on 4 vCPUs (AMD EPYC).", "Together these used 21 vCPU-minutes."]}}